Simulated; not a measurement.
{"formula": "La3Ir3O11", "space_group": "Pn-3", "property": "dilute substitutional solute", "of": {"solute": "Al"}, "method": {"name": "r²SCAN supercell, relaxed in a fixed cell and corrected for its strain", "program": "dft", "known_error": "In pure non-magnetic metals, plain r²SCAN missed 22 measured heats of solution by 0.13 eV on average and up to 0.5, 32 changes of volume by 0.6 Å³ and up to 3.8, with transition metals' the worst, and 18 bindings with a vacancy by 0.07 eV and up to 0.2, and all three heats at saturation were 0.3 to 0.7 eV too high; no compound was checked; no magnet was checked in this functional."}, "notes": ["An element's sites are numbered in the order in which the structure lists them.", "The values leave out spin–orbit coupling.", "The remaining notes are on the crystal's structure and ground state.", "Without a U, r²SCAN can turn an insulating oxide or halide with moments into a metal.", "The magnetic orders were compared without spin–orbit coupling, which is strong on Ir, and can change which is lowest.", "r²SCAN can give a metal moments that are too large, or that the real one lacks, and can choose the wrong order."], "caution": "The crystal's structure or ground state is in some doubt; see the notes after the results.", "structure": {"origin_choice": 2, "cell": {"a": 9.501}, "sites": [["La", "4b", 0, 0, 0], ["La", "8e", 0.3863, 0.3863, 0.3863], ["Ir", "12g", 0.0926, 0.75, 0.25], ["O", "8e", 0.1444, 0.1444, 0.1444], ["O", "12f", 0.614, 0.25, 0.25], ["O", "24h", 0.042, 0.0852, 0.747]], "relaxed_in": "r²SCAN", "starting_structure": "a measured one from the Crystallography Open Database"}, "values": {"replaces": "Ir", "heat_of_solution_from_its_element_eV": -5.98, "chemical_potential_of_the_replaced_atom_for_that_heat_from_its_element_eV": -0.71, "heat_of_solution_at_saturation_eV": 1.06, "change_of_volume_Å3_per_solute_atom": -4.4}, "ground_state": {"method": "r²SCAN", "program": "dft", "energy_above_hull_meV_per_atom": 0, "magnetic_order": "ferrimagnetic", "kind_of_order_is_decided_in_this_method": false}, "notes_on_the_results": {"notes": ["One atom of Al took the place of one of Ir or La or O in a ferrimagnetic supercell of 68 atoms that repeats every 9.5 Å, and the atoms were relaxed in the fixed cell. Each of 11 unlike sites was calculated.", "Its heat of solution on Ir is −5.98 eV, counted from fcc Al (space group Fm-3m), so dissolving it gives off heat. That is for the growth of the host that favours the solute most, with a chemical potential, counted from the element at 0 K, of −0.71 eV for Ir, in equilibrium with O₂ gas at 1000 K and 1 bar and solid La₅Ir₂O₁₂ from Alexandria. The heat would be −5.98 eV on Ir, −3.69 eV on La2, −3.69 eV on La2, −3.66 eV on La1, −0.13 eV on O2, −0.07 eV on O2, 0.06 eV on O3, 0.06 eV on O3, 2.66 eV on O1 and 2.66 eV on O1, in the growth that favours each. So those differences needn't be site preferences. The Al prefers the site of Ir to that of La2 by 2.35 eV where the host is grown poorest in Ir, the site of Ir to that of La2 by 2.23 eV where it is poorest in La, and the site of Ir to that of La2 by 2.16 eV where it is poorest in O. At saturation the heat on Ir is 1.06 eV, with chemical potentials, counted from the elements at 0 K, of −6.97 eV for Al and −0.65 eV for Ir, in equilibrium with O₂ gas at 1000 K and 1 bar and solid LaAlO₃ from the Materials Project. The higher the heat at saturation, the less dissolves.", "With the Al on Ir, relaxing moves the nearest atoms: 6 O by 0.06 Å inwards on average. The Al stays on the site, and as nearest neighbours has 6 O at 1.94 Å. By the cell's stress and the host's bulk modulus, each atom of Al would shrink the crystal by 4.4 Å³, or 35% of a mean atom's volume. The Al has next to no moment. It changes the crystal's net moment by −0.29 μB.", "On Ir the Al would change the volume by −4.4 Å³, and has 6 O at 1.94 Å. On La2 it would change the volume by −3.3 Å³, ends 0.88 Å off the site, and has 3 O at 1.73 Å. On La2 it would change the volume by −3.3 Å³, ends 0.88 Å off the site, and has 3 O at 1.73 Å. On La1 it would change the volume by −10.3 Å³, ends 0.62 Å off the site, and has 5 O at 1.88 to 2.03 Å.", "With the Al on O2, a check fails. It changes the moments of atoms over 5.1 Å away by up to 0.7 μB, so the supercell has left the crystal's magnetic state. With the Al on O2, a check fails. It changes the moments of atoms over 5.1 Å away by up to 0.6 μB, so the supercell has left the crystal's magnetic state. With the Al on O3 or O3, a check fails. It changes the moments of atoms over 5.0 Å away by up to 0.4 μB, so the supercell has left the crystal's magnetic state. That bears only on a much dearer site's figure.", "No site between the atoms was calculated. Each cell was relaxed again after the Al had been pushed 0.3 Å off its place, so that no symmetry could hold it. That lowered the cell's energy by 0.54 eV for the lone Al on La1, and the results above are for that form. That relaxation also gained 0.02 eV for the lone Al on O2, but a later run or check failed there, so the results above leave that out. A lower form may still have been missed. Zero-point motion and the entropy of vibrations are left out.", "The remaining notes are on the crystal's structure and ground state.", "The magnetic order is undecided, since the lowest states are too close to rank with confidence.", "Spin–orbit coupling takes the ground state's largest spin moment from 0.44 to 0.14 μB."]}, "run_times": {"this_property": ["Choice of a supercell: 1 s on 16 vCPUs (AMD EPYC).", "r²SCAN single point (68 atoms, 250 k-points, spin-polarised): 3.2 min on 16 vCPUs (AMD EPYC).", "r²SCAN single point, 11 runs (68 atoms, 250 k-points, spin-polarised): 2.4 to 13 min each on 16 vCPUs (AMD EPYC), summing to 70 min.", "r²SCAN single point, 4 runs (68 atoms, 250 k-points, spin-polarised): 6.9 to 13 min each on 32 vCPUs (AMD EPYC), summing to 39 min.", "r²SCAN relaxation in a fixed cell, 35 runs (68 atoms, 3×3×3 k-mesh, spin-polarised): from 49 s (5 steps) to 11 min (15 steps) on 16 vCPUs (AMD EPYC), summing to 2.2 h.", "Together these used 76 vCPU-hours.", "Its runs, timed or not, include those on the perfect crystal, but not any shared ones behind its elements' energies and its competing phases."]}}